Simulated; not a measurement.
{"formula": "KAsH2", "space_group": "Pmmn", "property": "relaxed structure and formation energy", "method": {"name": "r²SCAN", "program": "dft", "known_error": "On compounds other than oxides and halides in our tests, it missed measured formation enthalpies by 0.06 eV per atom and volumes by 1.6% on average. Its competing phases and elements may have used any of our builds. Put on one zero, their energies agreed within 0.13 meV per atom in nine of ten, but about one magnetic run in fifty ended in another state."}, "notes": ["A learned potential took the relaxation's first steps, and DFT finished it. No distortion of lower symmetry was looked for, except any that an order of spins or orbitals brings, so the crystal may be unstable against one.", "The hull is built from a list of measured and predicted phases of these elements, in the same method. Most of those were relaxed by a learned potential and then loosely by DFT, which in a few left the potential's cell as it was.", "The formation energy leaves out zero-point energy, which matters with so much hydrogen.", "The formation energy is relative to bcc K, black As (not its usual form) and H₂ molecules.", "Our list of phases has no other structure of this formula, so none was compared.", "The gap in r²SCAN is typically 20 to 30% too narrow, by our tests."], "values": {"formation_energy_eV_per_atom": -0.295, "energy_above_hull_meV_per_atom": 1, "cohesive_energy_eV_per_atom": 2.39, "band_gap_eV": 2.14, "gap_is_direct": true, "least_direct_gap_eV": 2.14, "density_g_per_cm3": 2.22, "volume_Å3_per_atom": 21.66, "magnetic_order": "none", "dimensions_of_bonding": 3, "is_polar": false, "nearest_neighbours_Å": {"As–H": 1.52, "K–H": 2.87}, "neighbours": {"K": "6 H (2 at 2.87 and 4 at 3.11 Å) and 5 As (1 at 3.39 and 4 at 3.53 Å) [1 more As at 3.71 Å]", "As": "2 H at 1.52 Å (92° apart) and 5 K (1 at 3.39 and 4 at 3.53 Å)", "H": "1 As at 1.52 Å and 3 K (1 at 2.87 and 2 at 3.11 Å)"}, "lowest_mixture_of_other_formulas": [{"formula": "KAs", "space_group": "P2_12_12_1", "share_of_atoms": 0.5, "formation_energy_eV_per_atom": -0.592, "structure_is_from": "the Materials Project"}, {"formula": "H2", "share_of_atoms": 0.5}], "energy_above_that_mixture_meV_per_atom": 1}, "structure": {"origin_choice": 2, "cell": {"a": 4.467, "b": 5.46, "c": 7.105}, "sites": [["K", "2a", 0.25, 0.25, 0.2454], ["As", "2a", 0.25, 0.25, 0.768], ["H", "4f", 0.0054, 0.25, 0.6184]], "relaxed_in": "r²SCAN", "before_relaxation": {"source": "a calculated one from the Alexandria database", "space_group": "Pmmn", "origin_choice": 2, "cell": {"a": 4.438, "b": 5.489, "c": 7.146}, "sites": [["K", "2a", 0.25, 0.25, 0.2453], ["As", "2a", 0.25, 0.25, 0.7712], ["H", "4f", 0.0012, 0.25, 0.6195]]}}, "notes_on_the_results": {"notes": ["The relaxed crystal is itself among the listed phases, one from Alexandria.", "No moments survive from a start with parallel spins.", "The band gap is direct, at Γ."]}, "run_times": {"relaxation_and_ground_state": ["The learned potential PET-MAD, first guess at the structure, which DFT may not use (8 atoms): 11 s on 4 vCPUs (AMD EPYC).", "r²SCAN single point (8 atoms, 72 k-points, spin-polarised): 4 s on 4 vCPUs (AMD EPYC).", "r²SCAN relaxation (8 atoms, 72 k-points, 7 steps): 14 s on 4 vCPUs (Intel Xeon).", "r²SCAN relaxation (8 atoms, 240 k-points, 2 steps): 6 s on 16 vCPUs (Intel Xeon).", "r²SCAN single point with band energies, 2 runs (8 atoms, 72 k-points): 6 s (bands at 9 k-points) and 10 s (bands at 89 k-points) on 4 vCPUs (Intel Xeon).", "Together these used 4.6 vCPU-minutes."]}}